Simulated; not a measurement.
{"material": "amorphous AlN", "defect": "Y in place of Al", "method": "These results are calculated by density functional theory, in the hybrid HSE06 unless a key names another functional. The film is modelled by 6 periodic cells, with no surface, which were chosen from 12 for a low energy and a wide gap. First the learned potential PET-MAD-S 1.6 quenched them from the melt at about 100 K/ps, with springs to keep hot anions from pairing. r²SCAN then aged each by keeping whichever of over 100 local disturbances lowered it, and r²SCAN+rVV10 relaxed it to zero stress. Plain r²SCAN then relaxed its atoms once more. Each site is a random Al atom of a cell. The film only relaxes about the defect, and isn't melted or annealed with it, so an impurity that was there during growth may be bonded otherwise. Our plane-wave PAW DFT code relaxed each charge at fixed volume and spin, first in r²SCAN (500 eV) from distorted starts and from the neighbouring charges' structures, and then in HSE06 (450 eV) from the best of those, at the k-point (¼, ¼, ¼), with Γ too for the band edges. Spin–orbit coupling and zero-point motion are left out. Charged cells have Kumagai and Oba's correction, and vertical levels that of Gake et al., both in our own code, with the film's dielectric constants from perturbation theory in r²SCAN, at Γ in one to three of its cells.", "known_error": "In our tests, mostly on vacancies, H and main-group guests in oxides and nitrides, a site's thermodynamic level in HSE06 moved by 0.05 eV in VASP at the same structures (root mean square), by 0.2 in a cell four times as large, and by 0.2 with 60% more starts, which moved a mean of six sites by 0.1. Most hardly moved, and a few by 1 eV or more. Those starts moved HSE06's vertical levels by 0.4 eV, and formation energies in both HSE06 and r²SCAN by 0.2, apart from two sites in Si₃N₄. Where we compared them, HSE06's gaps of such cells lay from about 1.5 eV under measured ones (SiO₂ and AlN) to about 1 over (Nb₂O₅), so whether a level near an edge is in a real film's gap isn't settled.", "check_against_measurements": "We found no measured level of an identified defect in an amorphous nitride. In HSE06, eleven vertical levels in amorphous oxides were 0.9 eV from measured absorption, photoemission and detrapping energies (root mean square), which misses our bar of 0.6, though an absorption also has the attraction that these leave out. The error in a change was 1.2 eV, against 2.1 for predicting none. HSE06's thermodynamic levels in two silicate glasses failed against redox potentials in melts: under 80% of pairs were in order, and changes were worse than predicting none. A melt compensates each charge and these cells don't, and the errors follow the defect's charge, by about 1 eV for each unit.", "definitions": "A level is the Fermi level at which two relaxed charges are equal in energy, whatever barrier lies between them. A vertical level keeps the atoms of its first charge, and has no attraction between electron and hole. Each method's edges are its own highest filled and lowest empty levels of the same cell with nothing added. They can be tail states, and they and the film's own traps can lie on the miscoordinated atoms that a fast quench leaves. U is the level at which a charge gains an electron less that at which it loses one. It is given only at sites where every carrier is on or beside the defect, and the spin on the Y changes in both steps with no bond between anions made or broken, so its mean needn't be the difference of the mean levels. A carrier counts as spread if under about half of it lies in a sphere of 15 atoms' volume. So small a cell can't hold a shallow, hydrogen-like state. A state with no unpaired electron is spin-restricted. Each method has its own state of each charge, which is the lowest that it found, except that one with a spread carrier has to be 0.7 eV lower to count, and one with a carrier trapped elsewhere 0.5 eV. Charges that weren't tried can be lower, as the film itself can trap further carriers. A bond is any contact within 0.45 Å of the covalent radii's sum that no third atom bridges at over 80°. Formation energies have the Fermi level at the method's own valence edge, and exchange atoms with hcp Y and fcc Al. They leave out what the glass itself gained, where undoing the defect shows a gain. If the Y held all the change, its formal valence would be the charge plus 3. An atom's spin or share is that in its Voronoi cell.", "charges_tried": ["+1", "0", "−1"], "site": "3 of 6", "place_angstrom": [8.93, 6.2, 0.75], "bonds_of_the_Al_that_was_there_in_r2scan": "N at 1.85, N at 1.87, N at 1.92, N at 1.93 Å", "the_host_cells_atoms_by_number_of_bonds_in_r2scan": {"Al": {"4": 52, "5": 2}, "N": {"3": 3, "4": 48, "5": 3}}, "structure_before_relaxing_made_from_the_r2scan_host": {"lattice_angstrom": [[10.705, 0.008, -0.05], [0.007, 10.596, -0.036], [-0.052, -0.034, 10.426]], "positions_angstrom": {"Al1": [0.18, 5.6, 6.19], "Al2": [9.74, 8.95, 0.03], "Al3": [0.81, 7.41, 4.49], "Al4": [8.64, 6.79, 5.51], "Al5": [7.85, 10.58, 8.71], "Al6": [9.98, 5.23, 3.28], "Al7": [3.62, 3.82, 0.92], "Al8": [7.0, 4.4, 2.62], "Al9": [1.84, 9.58, 0.05], "Al10": [10.07, 8.92, 7.12], "Al11": [5.59, 8.86, 8.34], "Al12": [6.46, 2.64, 7.84], "Al13": [5.96, 7.33, 3.9], "Al14": [3.19, 8.7, 2.7], "Al15": [0.47, 6.68, 9.17], "Al16": [4.3, 9.15, 5.43], "Al17": [2.91, 1.41, 4.51], "Al18": [7.41, 5.04, 7.98], "Al19": [2.12, 4.31, 3.84], "Al20": [-0.01, 2.29, 3.28], "Al21": [10.33, 1.39, 9.77], "Al22": [5.8, 7.03, 6.64], "Al23": [6.03, 1.78, 0.34], "Al24": [1.86, 9.56, 5.66], "Al25": [9.73, 3.55, 8.34], "Al26": [4.44, 5.4, 8.62], "Al27": [6.27, 4.8, 10.29], "Al28": [8.94, 8.24, 2.96], "Al29": [2.64, 1.92, 9.81], "Al30": [7.32, 9.58, 5.58], "Al31": [3.19, 8.3, 8.06], "Al32": [1.85, 4.06, 8.41], "Al33": [8.57, 0.94, 3.85], "Al34": [0.53, 4.23, 0.77], "Al35": [9.81, 0.95, 6.47], "Al36": [3.13, 6.24, 6.01], "Al37": [1.28, 0.94, 7.89], "Al38": [5.68, 10.45, 3.06], "Al39": [5.76, 1.91, 4.73], "Al40": [8.4, 3.54, 5.39], "Al41": [3.64, 7.24, 0.07], "Al42": [3.62, 3.23, 6.63], "Al43": [4.62, 9.96, 0.2], "Al44": [4.25, 5.97, 2.02], "Al45": [0.58, 10.03, 2.76], "Al46": [4.13, 0.78, 7.37], "Al47": [8.62, 3.26, 1.11], "Al48": [0.91, 7.22, 1.64], "Al49": [5.06, 4.71, 4.13], "Al50": [3.23, 1.11, 2.06], "Al51": [6.83, 8.67, 0.51], "Al52": [8.11, 7.39, 8.66], "Al53": [8.48, 0.32, 1.46], "N54": [9.85, 3.17, 10.23], "N55": [0.58, 10.27, 6.71], "N56": [6.72, 3.4, 0.99], "N57": [0.59, 3.99, 2.74], "N58": [9.0, 1.91, 2.27], "N59": [4.45, 5.41, 0.15], "N60": [7.79, 5.81, 9.69], "N61": [6.46, 10.6, 1.27], "N62": [7.19, 8.9, 9.14], "N63": [4.9, 6.19, 5.27], "N64": [6.61, 1.32, 9.07], "N65": [4.46, 1.24, 3.45], "N66": [10.4, 7.02, 3.04], "N67": [0.54, 9.0, 1.15], "N68": [2.75, 3.11, 5.08], "N69": [5.2, 2.13, 6.54], "N70": [2.11, 7.81, 9.44], "N71": [4.82, 8.82, 3.64], "N72": [5.82, 8.92, 6.45], "N73": [8.43, 8.01, 1.15], "N74": [1.66, 8.97, 3.89], "N75": [5.11, 8.23, 0.43], "N76": [7.69, 7.96, 4.39], "N77": [6.9, 0.4, 4.43], "N78": [9.37, 5.09, 5.05], "N79": [5.91, 5.89, 2.78], "N80": [3.18, 10.01, 1.32], "N81": [4.1, 2.0, 0.57], "N82": [2.02, 3.67, 10.25], "N83": [10.42, 1.91, 7.93], "N84": [4.74, 7.16, 8.19], "N85": [9.12, 0.07, 10.19], "N86": [3.3, 0.11, 5.81], "N87": [2.81, 7.11, 1.82], "N88": [0.28, 5.02, 7.99], "N89": [6.64, 3.56, 4.31], "N90": [1.51, 1.14, 3.07], "N91": [8.14, 3.51, 7.27], "N92": [2.87, 8.1, 6.28], "N93": [10.35, 7.49, 5.97], "N94": [7.57, 6.6, 7.03], "N95": [9.39, 10.05, 2.99], "N96": [3.17, 4.89, 7.42], "N97": [8.66, 4.9, 2.04], "N98": [3.66, 4.38, 2.74], "N99": [1.35, 0.59, 9.76], "N100": [5.85, 4.27, 8.54], "N101": [9.58, 2.03, 4.94], "N102": [4.12, 9.98, 8.68], "N103": [2.76, 2.12, 7.95], "N104": [9.89, 8.01, 8.79], "N105": [0.11, 6.04, 0.43], "N106": [8.57, 10.18, 6.89], "N107": [1.65, 5.79, 4.98], "Y108": [8.93, 6.2, 0.75]}}, "gap_in_hse06_ev": 3.42, "gap_in_r2scan_ev": 2.65, "levels": [{"charges": "+1/0", "above_valence_edge_in_hse06_ev": 0.62, "below_conduction_edge_in_hse06_ev": 2.81, "above_valence_edge_in_r2scan_ev": 0.09, "notes_on_hse06": ["Here a carrier lies mainly on the film's atoms beyond the defect's first neighbours at charge +1, in a trap that the film has anyway or that the defect made."]}, {"charges": "0/−1", "above_valence_edge_in_hse06_ev": 3.41, "below_conduction_edge_in_hse06_ev": 0.01, "above_valence_edge_in_r2scan_ev": 2.75, "notes_on_hse06": ["Here a carrier lies mainly on the film's atoms beyond the defect's first neighbours at charge −1, in a trap that the film has anyway or that the defect made."]}], "states_in_hse06": [{"charge": "+1", "unpaired_electrons": 1, "carriers": "some trapped elsewhere in the film", "lowest_of_the_charges_tried_at_fermi_levels": "below 0.62 eV", "formation_energy_in_r2scan_ev": 0.42, "correction_included_in_hse06_ev": 0.34, "bonds_of_the_added_Y": "N at 2.15, N at 2.19, N at 2.28, N at 2.31, N at 2.59 Å", "atoms_with_most_spin": [{"atom": "N75", "spin": 0.76, "from_the_added_atom_angstrom": 4.3, "bonds": "Al at 1.84, Al at 1.87, Al at 1.93 Å"}], "other_minima": [{"uncorrected_energy_over_this_in_hse06_ev": 0.05, "unpaired_electrons": 1}, {"uncorrected_energy_over_this_in_hse06_ev": 0.27, "unpaired_electrons": 1}], "unpaired_electrons_tried_in_either_method": [1], "starts": {"HSE06": 4, "r²SCAN": 9}, "largest_force_ev_per_angstrom": 0.039, "relaxed_positions_of_atoms_that_moved_over_0.15_angstrom": {"Al6": [10.03, 5.12, 3.41], "Al28": [8.98, 8.36, 3.12], "Al42": [3.76, 3.27, 6.74], "Al43": [4.59, 10.17, 0.09], "Al49": [4.8, 4.4, 4.29], "Al51": [6.79, 8.88, 0.52], "Al53": [8.61, 0.07, 1.52], "N58": [9.07, 1.73, 2.23], "N60": [7.63, 5.83, 9.63], "N68": [3.23, 3.31, 4.99], "N73": [8.41, 8.54, 1.29], "N75": [5.05, 8.31, 0.3], "N79": [6.08, 6.02, 2.53], "N95": [9.57, 10.06, 3.25], "N97": [8.68, 4.61, 2.33], "N105": [0.31, 6.01, 0.45], "Y108": [8.83, 6.29, 1.0]}}, {"charge": "0", "unpaired_electrons": 0, "lowest_of_the_charges_tried_at_fermi_levels": "above 0.62 eV and below 3.41 eV", "formation_energy_in_r2scan_ev": 0.5, "bonds_of_the_added_Y": "N at 2.17, N at 2.20, N at 2.30, N at 2.39, N at 2.55, N at 2.98 Å", "unpaired_electrons_tried_in_either_method": [0], "starts": {"HSE06": 2, "r²SCAN": 9}, "largest_force_ev_per_angstrom": 0.016, "relaxed_positions_of_atoms_that_moved_over_0.15_angstrom": {"Al6": [10.05, 5.12, 3.42], "Al17": [3.05, 1.47, 4.53], "Al28": [9.03, 8.44, 3.19], "Al33": [8.67, 0.83, 3.87], "Al42": [3.76, 3.24, 6.75], "Al45": [0.7, 10.04, 2.9], "Al47": [8.61, 3.1, 1.2], "Al49": [4.81, 4.38, 4.31], "Al53": [8.3, 0.17, 1.28], "N58": [9.06, 1.6, 2.2], "N61": [6.32, 10.65, 1.19], "N68": [3.24, 3.3, 5.0], "N73": [8.39, 8.68, 1.37], "N79": [6.15, 6.03, 2.49], "N90": [1.62, 1.18, 3.19], "N95": [9.77, 9.99, 3.68], "N97": [8.7, 4.55, 2.34], "Y108": [8.77, 6.34, 1.11]}}, {"charge": "−1", "unpaired_electrons": 1, "carriers": "some trapped elsewhere in the film", "lowest_of_the_charges_tried_at_fermi_levels": "above 3.41 eV", "formation_energy_in_r2scan_ev": 3.25, "correction_included_in_hse06_ev": -0.03, "bonds_of_the_added_Y": "N at 2.13, N at 2.18, N at 2.23, N at 2.29, N at 2.57 Å", "atoms_with_most_spin": [{"atom": "Al49", "spin": 0.33, "from_the_added_atom_angstrom": 5.4, "bonds": "N at 1.89, N at 1.97, N at 2.08, N at 2.24 Å"}, {"atom": "Al42", "spin": 0.17, "from_the_added_atom_angstrom": 7.8, "bonds": "N at 1.82, N at 1.93, N at 1.97, N at 2.04 Å"}], "other_minima": [{"uncorrected_energy_over_this_in_hse06_ev": 0.59, "unpaired_electrons": 1, "carriers": "on or beside the defect"}], "unpaired_electrons_tried_in_either_method": [1], "starts": {"HSE06": 3, "r²SCAN": 10}, "largest_force_ev_per_angstrom": 0.021, "relaxed_positions_of_atoms_that_moved_over_0.15_angstrom": {"Al11": [5.54, 8.84, 8.52], "Al28": [8.96, 8.36, 3.09], "Al42": [3.59, 3.27, 6.45], "Al43": [4.55, 10.13, 0.16], "Al49": [5.09, 4.71, 4.34], "Al51": [6.8, 8.89, 0.49], "Al53": [8.54, 0.13, 1.51], "N60": [7.65, 5.84, 9.62], "N63": [4.94, 6.35, 5.26], "N68": [2.34, 2.94, 5.16], "N73": [8.39, 8.5, 1.28], "N75": [5.12, 8.39, 0.2], "N95": [9.52, 10.08, 3.2], "N97": [8.65, 4.69, 2.25], "N105": [0.4, 5.98, 0.43], "Y108": [8.97, 6.32, 0.91]}}]}